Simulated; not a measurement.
{"formula": "Li3YBr6", "space_group": "C2", "property": "band gap", "method": {"name": "HSE06, without phonons or spin–orbit coupling, but for the values that name the coupling", "program": "dft"}, "notes": ["The change that spin–orbit coupling makes to the gap is from HSE06 made self-consistent with it.", "Coordinates of k are in the reciprocal axes of the conventional cell."], "structure": {"cell": {"a": 6.816, "b": 11.812, "c": 6.762, "beta": 109.89}, "sites": [["Li", "2a", 0, 0, 0], ["Li", "2a", 0, 0.3388, 0], ["Li", "2b", 0, 0.5043, 0.5], ["Y", "2a", 0, 0.6692, 0], ["Br", "4c", 0.2425, 0.4991, 0.2527], ["Br", "4c", 0.2447, 0.1624, 0.2453], ["Br", "4c", 0.2462, 0.3394, 0.7599]], "relaxed_in": "r²SCAN+rVV10", "starting_structure": "a guess, made by putting other elements into another crystal's structure, and relaxing or resizing it with learned potentials"}, "values": {"band_gap_eV": 5.33, "gap_type": "indirect", "valence_top_at": "Γ", "conduction_bottom_at": "zone-boundary point k = (0.5, 0.5, −0.5)", "least_direct_gap_eV": 5.4, "least_direct_gap_at": "zone-boundary point k = (0, 1, 0)", "band_gap_with_spin_orbit_eV": 5.16, "least_direct_gap_with_spin_orbit_eV": 5.35}, "ground_state": {"method": "r²SCAN+rVV10", "program": "dft", "energy_above_hull_meV_per_atom": 3, "band_gap_eV": 4.58, "magnetic_order": "none"}, "notes_on_the_results": {"on_the_method": {"known_error": "In our tests on ten ionic halides to which it gave 4 to 6 eV, HSE06 was 1.1 to 2.6 eV narrower than the measured band gap."}}, "run_times": {"this_property": ["HSE06 single point with band energies (10 atoms, 3×3×3 k-mesh, bands at 6 k-points): 14 s on 16 vCPUs (Intel Xeon).", "r²SCAN+SOC single point with band energies (10 atoms, 3×3×3 k-mesh, with a search for the band edges over many further k-points): 5 s on 16 vCPUs (AMD EPYC).", "HSE06+SOC single point with band energies (10 atoms, 3×3×3 k-mesh, bands at 2 k-points): 74 s on 16 vCPUs (Intel Xeon).", "r²SCAN single point, 2 runs (10 atoms): 12 s (36 k-points) and 24 s (180 k-points) on 4 vCPUs (Intel Xeon).", "r²SCAN single point with band energies, 2 runs (10 atoms, 36 k-points): 18 s (bands at 18 k-points) and 25 s (bands at 68 k-points) on 4 vCPUs (Intel Xeon).", "Together these used 30 vCPU-minutes."]}}